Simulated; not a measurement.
{"formula": "TbPtSb", "space_group": "F-43m", "property": "point defect", "of": {"defect": "Pt vacancy"}, "method": {"name": "HSE06 supercell at one k-point, with the atoms held where r²SCAN left them after a search in PBEsol, and corrected for its size", "program": "VASP 6.6.1, with our DFT code for the band gap and the permittivities, and pydefect 0.10.1 for the correction"}, "notes": ["The remaining notes are on the crystal's structure and ground state.", "Tb is calculated as trivalent, with its 4f electrons held in the core, so their moment and levels are left out. Its PAW file is pslibrary's, regenerated with an added f projector that was set by agreement with VASP.", "The ground state's band edges weren't searched for again with spin–orbit coupling, so its gap with that may be too wide. The ground state's two gaps alone don't show whether spin–orbit coupling has inverted the bands.", "With spin–orbit coupling a gap in r²SCAN is usually too narrow, unless the bands are inverted, so it needn't be nearer the real one than the gap without.", "The ground state's values with spin–orbit coupling are our DFT code's without it, plus the changes that VASP finds in r²SCAN, since our DFT code can't add it with our PAW files that hold 4f electrons in the core."], "caution": "Some of these results are doubtful; see the notes after them.", "values": {"host_band_gap_eV": 0.81, "stable_charges": [0], "transition_levels": []}, "structure": {"cell": {"a": 6.59}, "sites": [["Tb", "4a", 0, 0, 0], ["Pt", "4c", 0.25, 0.25, 0.25], ["Sb", "4b", 0.5, 0.5, 0.5]], "relaxed_in": "r²SCAN", "starting_structure": "a calculated one from the Materials Project"}, "ground_state": {"method": "r²SCAN", "program": "our DFT code", "energy_above_hull_meV_per_atom": 0, "magnetic_order_without_4f_moments": "none"}, "notes_on_the_results": {"notes": ["Charges from +2 to −2 were calculated, in a supercell of 48 atoms whose images lie 11.4 Å apart. There, at one mean-value k-point, away from Γ, VASP relaxed ten defect structures with PBEsol, and then, with r²SCAN, the best at each charge that the defect held. A relaxation stops, often at its first step in the second functional, once it is predicted to gain under 4 meV more in the first or 8 meV in the second, and that gain is counted. One that runs out of steps may have up to 50 meV left. The size correction (after Kumagai and Oba) uses a static permittivity of 19.3. Across a direct gap of only 0.47 eV that permittivity may be too large, and so the correction too small.", "VASP then ran HSE06 on one of the defect's structures and on the perfect cell, with the atoms held. Those are the states that were stable in r²SCAN or might become so, and the hybrid hasn't tested any other charge. The valence-band top is the perfect cell's highest level, moved by r²SCAN's step from its k-point to the true top, and the gap of 0.8 eV is HSE06's by our DFT code. These values leave out spin–orbit coupling, which narrows the ground state's gap by 0.24 eV. The 4f electrons of Tb are held in the core, so any band edge, level or trapping that they would bring is left out.", "The defect is neutral at every Fermi level, with no level found in the gap. No positive state was found to be stable in the gap. No negative state was found to be stable in the gap.", "Counting from the valence-band top, the study from r²SCAN's energies, in the same gap, has no level in the gap.", "At a charge of 0, its 4 nearest Tb (at first 2.85 Å away) move about 0.15 Å inwards, and its 4 nearest Sb (at first 2.85 Å away) move about 0.05 Å outwards.", "The remaining notes are on the crystal's structure and ground state.", "Without spin–orbit coupling, a narrow gap in r²SCAN of a compound of Sb, Te, Hg or Tl can be too wide as well as too narrow."], "on_the_method": {"known_error": "This sort of defect wasn't checked systematically, but donors' levels deeper than 0.1 eV were 0.3 eV from measured ones on average, and anion vacancies' 0.5 eV."}}, "run_times": {"this_property": ["Our DFT code, r²SCAN single point (3 atoms, 5×5×5 k-mesh): 4 s on 4 vCPUs (Intel Xeon).", "Our DFT code, HSE06 single point (3 atoms, 6×6×6 k-mesh): 20 s on 16 vCPUs (Intel Xeon).", "Our DFT code, r²SCAN single point with band energies (3 atoms, 7×7×7 k-mesh, bands at 4 k-points): 6 s on 4 vCPUs (Intel Xeon).", "Our DFT code, r²SCAN DFPT Γ-point phonons, permittivity and Born charges with their ground state (3 atoms, 8×8×8 k-mesh, 10×10×10 non-uniform k-mesh for the field's response in a reduced basis): 2.0 min on 4 vCPUs (AMD EPYC).", "pydefect, finite-size charge corrections, 8 runs: 2 to 3 s each on 4 vCPUs (AMD EPYC), summing to 22 s.", "Its runs, timed or not, include those on the perfect crystal, and the semilocal search for the defect's structures."]}}